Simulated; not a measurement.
{"property": "the formation energy and dipole of a step, from a vicinal face", "crystal": "hcp Co", "terrace": "(10-10)", "step": "the step along [0001]", "vicinal_face": "(3-1-20)", "PBEsol_sizes_ang": {"terraces' width": 6.13, "step's period": 3.96, "step's height": 2.13}, "series": ["The step along [0001] on Co(10-10), by the terraces' width", "The step along [0001] between (10-10) terraces, on the (3-1-20) faces of hcp crystals, by the crystal"], "method": "Plane-wave PAW DFT in VASP 6.6.1, in r²SCAN+rVV10, PBEsol, RPBE and LDA, with the dataset Co (made for PBE), a cutoff of 400 eV and 0.3 eV of first-order Methfessel–Paxton smearing, from which the energies are extrapolated to none. In rVV10, b is 11.95. PBEsol relaxed the atoms, keeping their symmetry, until no force passed 0.010 eV/Å, with rough real-space projectors and 32 k-points in the whole zone. Each method's energy is a single point on that structure, stretched to the method's own bulk lattice, on 160 k-points in PBEsol and as dense a mesh in the others. Each slab's energy includes a small correction for the truncation of its Ewald sum. The runs began ferromagnetic, with collinear spins. There is no spin–orbit, zero-point or thermal term. No reconstruction was tried, though some real faces and edges have one.", "definitions": "A vicinal face is a regular staircase of terraces and steps, each one layer high. The step's energy is the face's energy less that of its terraces, for each period or length of step, so it includes the steps' interaction at this spacing. The terraces' part is read from a straight line through the energies of relaxed flat slabs of 4 to 12 layers, whose single points have 1092 k-points, at as many Co atoms for the area projected on the terrace. That fit, and the mean that gives the terrace's work function, weight the thicker slabs more. A layer is a close pair of atomic planes, and the terrace ends in a whole pair. The edge can end at different rows of atoms, and 2 such endings are given, from the lowest in PBEsol up. The dipole is the fall in the work function from the flat terrace's, times the face's area for each period of step and the vacuum's permittivity, and is positive with its positive end outward. Each slab was cut from the bulk crystal with a centre of inversion, so that its two faces are alike, and no atom is held. Lengths are in Å, and atoms are listed from the outermost in. Neighbours are those within 2.92 Å as cut. An atom's move and the mean change in its distances to them are from the slab as cut. Its d centre is the mean energy of its filled d states, relative to the Fermi level. Its moment is that within its PAW sphere.", "known_errors": "This method missed our check against 13 measured step energies, some of which are free energies at high temperature. r²SCAN+rVV10's median error was 17% (PBEsol 11%, LDA 14%, RPBE 41%), within our mark of 20%, but only 61% of clearly different pairs came in the right order, where we asked for 80%. Its eight values on Cu, Ag, Pt and Pb were all within 20%, and two on TiN(100) within 31%. On Nb(110) it was five times the measured value, whose surface probably held oxygen. Its dipoles were 28% under the measured one on Cu(111), and 76% under on Pt(111). In PBEsol tests, steps' energies on Cu(111), Cu(100), Ru(0001), Mo(110) and Ir(111) stayed within ±1.5% in slabs 16 to 24 Å thick. Al's were up to 17% higher at 18 Å than at 24 Å with a denser k-mesh and wider smearing, and their dipoles were up to 3.5 times as large, or of the other sign. From 24 to 36 Å, four of Al's then stayed within ±3%, though their dipoles still moved by 10 to 28%. One on Ir(110) varied by ±9% from 18 to 30 Å, one on Pb(100) by ±10% from 18 to 24 Å, and one on Pb(111) by ±13% from 18 to 36 Å. On wide terraces of Cu and Ag, a k-mesh 1.7 times as dense each way moved them by 1 to 3%. Relaxing in each method moved those on Cu, Ru, Mo and TiN(100) by at most 0.5%. None of 13 steps found a lower structure when shaken in a cell twice as long. For cobalt, r²SCAN+rVV10 may be unreliable. Unlike PBEsol, RPBE and the LDA, it puts the fcc crystal below the hcp one in our runs, and its energies of steps on fcc Co(100) are 53 to 71% above PBEsol's.", "endings": [{"ending": "the first, in which the atom with fewest neighbours is Co, with 7", "step_energy_meV_per_period": {"r²SCAN+rVV10": 479, "PBEsol": 641, "RPBE": 487, "LDA": 708}, "step_energy_meV_per_ang": {"r²SCAN+rVV10": 119.7, "PBEsol": 161.8, "RPBE": 119.7, "LDA": 180.7}, "agreement": "The methods agree on its sign, and their range is 40% of their mean.", "changes_in_PBEsol's_energy_per_period_in_numerical_checks": {"a slab about 13 Å thick in place of 18": "-6 meV (1%)", "a k-mesh about 1.25 times as coarse each way": "-3 meV (0%)", "the two flat slabs of the nearest thicknesses in place of the line through all": "+3 meV (0%)"}, "vicinal_face's_surface_energy_J_per_m2": {"r²SCAN+rVV10": 2.824, "PBEsol": 2.944, "RPBE": 2.182, "LDA": 3.236}, "vicinal_face's_work_function_eV": {"r²SCAN+rVV10": 4.6, "PBEsol": 4.58, "RPBE": 4.28, "LDA": 4.85}, "step_dipole_debye_per_period": {"r²SCAN+rVV10": 0.146, "PBEsol": 0.179, "RPBE": 0.164, "LDA": 0.183}, "change_in_PBEsol's_dipole_on_the_thinner_slab": "-0.007 debye (4%)", "in_PBEsol": {"missing_neighbours_per_period_beyond_the_terraces'": 3.0, "estimate_from_the_terrace's_energy_and_square_roots_of_neighbour_counts_meV_per_period": 916, "fall_in_the_step's_energy_by_relaxation_meV_per_period": 53, "slab": {"face": "(3-1-20)", "atoms": {"Co": 42}, "thickness_in_the_terrace's_layers": 8.4, "cell_ang": [[3.961, 0.0, 0.0], [0.0, 6.492, 0.0], [0.0, 0.0, 28.3]], "upper_face's_atoms_that_lack_neighbours": ["Co at 2.97 6.29 22.21; 7 neighbours; moved by +0.00 +0.03 -0.11; bonds -2.0%; d centre -2.15 eV; 1.85 μB", "Co at 0.99 1.11 21.97; 7 neighbours; moved by +0.00 -0.05 -0.08; bonds -2.2%; d centre -2.18 eV; 1.86 μB", "Co at 2.97 3.94 21.48; 8 neighbours; moved by +0.00 +0.00 -0.04; bonds -1.1%; d centre -2.10 eV; 1.80 μB", "Co at 0.99 5.31 21.26; 10 neighbours; moved by +0.00 -0.02 +0.01; bonds -0.6%; d centre -2.21 eV; 1.68 μB", "Co at 2.97 1.63 20.75; 11 neighbours; moved by +0.00 +0.01 +0.04; bonds -0.5%; d centre -2.25 eV; 1.61 μB", "Co at 0.99 3.02 20.49; 11 neighbours; moved by +0.00 +0.01 +0.05; bonds -0.1%; d centre -2.16 eV; 1.58 μB"]}}}, {"ending": "the second, in which the atom with fewest neighbours is Co, with 5", "step_energy_meV_per_period": {"r²SCAN+rVV10": 1010, "PBEsol": 1116, "RPBE": 903, "LDA": 1179}, "step_energy_meV_per_ang": {"r²SCAN+rVV10": 252.2, "PBEsol": 281.8, "RPBE": 221.9, "LDA": 301.0}, "agreement": "The methods agree on its sign, and their range is 26% of their mean.", "changes_in_PBEsol's_energy_per_period_in_numerical_checks": {"a slab about 13 Å thick in place of 18": "-12 meV (1%)", "a k-mesh about 1.25 times as coarse each way": "-3 meV (0%)", "the two flat slabs of the nearest thicknesses in place of the line through all": "+3 meV (0%)"}, "vicinal_face's_surface_energy_J_per_m2": {"r²SCAN+rVV10": 3.149, "PBEsol": 3.241, "RPBE": 2.428, "LDA": 3.536}, "vicinal_face's_work_function_eV": {"r²SCAN+rVV10": 4.31, "PBEsol": 4.35, "RPBE": 4.06, "LDA": 4.65}, "step_dipole_debye_per_period": {"r²SCAN+rVV10": 0.345, "PBEsol": 0.331, "RPBE": 0.32, "LDA": 0.321}, "change_in_PBEsol's_dipole_on_the_thinner_slab": "-0.001 debye (0%)", "in_PBEsol": {"missing_neighbours_per_period_beyond_the_terraces'": 5.0, "estimate_from_the_terrace's_energy_and_square_roots_of_neighbour_counts_meV_per_period": 1564, "fall_in_the_step's_energy_by_relaxation_meV_per_period": 128, "slab": {"face": "(3-1-20)", "atoms": {"Co": 42}, "thickness_in_the_terrace's_layers": 8.4, "cell_ang": [[3.961, 0.0, 0.0], [0.0, 6.492, 0.0], [0.0, 0.0, 29.1]], "upper_face's_atoms_that_lack_neighbours": ["Co at 2.97 0.95 22.91; 5 neighbours; moved by +0.00 +0.02 -0.21; bonds -4.0%; d centre -1.99 eV; 1.90 μB", "Co at 2.97 5.11 22.21; 8 neighbours; moved by +0.00 +0.01 -0.10; bonds -1.5%; d centre -2.11 eV; 1.80 μB", "Co at 0.99 0.01 22.04; 9 neighbours; moved by +0.00 +0.01 -0.01; bonds -0.8%; d centre -2.08 eV; 1.69 μB", "Co at 2.97 2.78 21.52; 9 neighbours; moved by +0.00 +0.00 +0.01; bonds -1.0%; d centre -2.08 eV; 1.68 μB", "Co at 0.99 4.18 21.27; 10 neighbours; moved by +0.00 +0.00 +0.03; bonds -0.3%; d centre -2.14 eV; 1.67 μB", "Co at 0.99 1.89 20.51; 11 neighbours; moved by +0.00 +0.03 +0.07; bonds +0.2%; d centre -2.20 eV; 1.67 μB"]}}}], "terrace's_surface_energy_J_per_m2": {"r²SCAN+rVV10": 2.677, "PBEsol": 2.694, "RPBE": 2.004, "LDA": 2.948}, "terrace's_work_function_eV": {"r²SCAN+rVV10": 4.81, "PBEsol": 4.84, "RPBE": 4.51, "LDA": 5.13}, "bulk_lattices_ang": {"r²SCAN+rVV10": {"a": 2.465, "c": 4.004}, "PBEsol": {"a": 2.454, "c": 3.961}, "RPBE": {"a": 2.514, "c": 4.067}, "LDA": {"a": 2.43, "c": 3.918}}, "bulk_moments_muB": {"r²SCAN+rVV10": 1.8, "PBEsol": 1.59, "RPBE": 1.66, "LDA": 1.51}, "doubts": ["Some of these results are doubtful; see the notes after them."], "notes_on_the_results": {"doubts": ["Of the second ending: The single points leave forces of up to 0.42 eV/Å in r²SCAN+rVV10, so relaxing further in that method would change the energy more than usual."]}, "run_times": ["r²SCAN+rVV10 fit of a bulk lattice, in VASP (2 atoms): 2,502 s on 16 vCPUs (AMD EPYC).", "PBEsol fit of a bulk lattice, in VASP (2 atoms): 775 s on 16 vCPUs (AMD EPYC).", "RPBE fit of a bulk lattice, in VASP (2 atoms): 839 s on 16 vCPUs (AMD EPYC).", "LDA fit of a bulk lattice, in VASP (2 atoms): 757 s on 16 vCPUs (AMD EPYC).", "PBEsol relaxation of a slab, in VASP, 2 runs (42 atoms): 1,608 to 1,843 s each on 32 vCPUs (AMD EPYC).", "r²SCAN+rVV10 single point of a slab, in VASP, 3 runs (24 to 42 atoms): 6,457 to 30,586 s each on 32 vCPUs (AMD EPYC).", "PBEsol relaxation of a slab, in VASP, 11 runs (8 to 30 atoms): 483 to 14,269 s each on 16 vCPUs (AMD EPYC, Intel Xeon).", "r²SCAN+rVV10 single point of a slab, in VASP, 8 runs (8 to 22 atoms): 2,505 to 25,838 s each on 16 vCPUs (AMD EPYC, Intel Xeon).", "PBEsol relaxation of a slab, in VASP, which ended unfinished (22 atoms): 7,482 s on 16 vCPUs (AMD EPYC).", "single point of a slab in VASP, with no result as it passed its time limit: 36,004 s on 16 vCPUs (AMD EPYC).", "PBEsol single point of a slab, in VASP, 4 runs (42 atoms): 2,818 to 5,589 s each on 32 vCPUs (AMD EPYC, Intel Xeon).", "PBEsol single point of a slab, in VASP, 11 runs (8 to 30 atoms): 852 to 23,743 s each on 16 vCPUs (AMD EPYC, Intel Xeon).", "RPBE single point of a slab, in VASP, 2 runs (42 atoms): 2,727 to 5,696 s each on 32 vCPUs (AMD EPYC, Intel Xeon).", "RPBE single point of a slab, in VASP, 9 runs (8 to 24 atoms): 1,079 to 11,704 s each on 16 vCPUs (AMD EPYC, Intel Xeon).", "LDA single point of a slab, in VASP, 2 runs (42 atoms): 3,595 to 3,938 s each on 32 vCPUs (AMD EPYC).", "LDA single point of a slab, in VASP, 15 runs (8 to 24 atoms): 778 to 13,845 s each on 16 vCPUs (AMD EPYC, Intel Xeon)."]}